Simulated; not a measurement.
{"formula": "YHgTe2", "space_group": "P-1", "property": "Bader charges", "method": {"name": "r²SCAN+rVV10, with Bader's analysis of the density", "program": "our DFT code", "known_error": "In our tests on over 100 crystals, our DFT code's and VASP's mean charges of an element differed by 0.01 e in the median, and by about 0.3 e at most, in perchlorates, where our DFT code's match a calculation with all the electrons."}, "notes": ["Sites are numbered by element in the order of the structure's list, and are given only where an element's atoms differ by 0.05 e or more.", "A Bader charge is not an oxidation state: in a salt it's usually smaller, and in an alloy it also counts how the atoms share the space.", "Our own script averages the atoms' charges, and gives any maximum of the density on a bond between two like atoms of a non-metal or metalloid to those atoms.", "The values leave out spin–orbit coupling.", "The remaining notes are on the crystal's structure and ground state.", "Without spin–orbit coupling, a narrow gap in r²SCAN+rVV10 of a compound of Sb, Te, Hg or Tl can be too wide as well as too narrow."], "structure": {"cell": {"a": 4.329, "b": 6.126, "c": 10.64, "alpha": 107.48, "beta": 91.61, "gamma": 92.11}, "sites": [["Y", "2i", 0.2318, 0.1955, 0.3898], ["Hg", "2i", 0.1013, 0.6464, 0.941], ["Te", "2i", 0.2455, 0.6935, 0.3905], ["Te", "2i", 0.292, 0.9578, 0.8207]], "relaxed_in": "r²SCAN+rVV10", "starting_structure": "a calculated one from the Open Quantum Materials Database"}, "values": {"mean_charges_e": {"Y": 1.86, "Hg": 0.17, "Te": -1.01}, "charges_of_unlike_sites_e": {"Te1": -1.25, "Te2": -0.78}, "mean_basin_volumes_Å3": {"Y": 16.4, "Hg": 31.4, "Te": 43.3}}, "ground_state": {"method": "r²SCAN+rVV10", "program": "our DFT code", "energy_above_hull_meV_per_atom": 37, "magnetic_order": "none"}, "run_times": {"this_property": ["Our DFT code, r²SCAN+rVV10 single point with Bader charges (8 atoms, 150 k-points): 18 s on 16 vCPUs (Intel Xeon)."]}}